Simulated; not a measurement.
{"formula": "NpH3F9", "space_group": "Cc", "property": "Bader charges", "method": {"name": "r²SCAN+rVV10, with Bader's analysis of the density", "program": "our DFT code", "known_error": "In our tests on over 100 crystals, our DFT code's and VASP's mean charges of an element differed by 0.01 e in the median, and by about 0.3 e at most, in perchlorates, where our DFT code's match a calculation with all the electrons."}, "notes": ["Sites are numbered by element in the order of the structure's list, and are given only where an element's atoms differ by 0.05 e or more.", "A Bader charge is not an oxidation state: in a salt it's usually smaller, and in an alloy it also counts how the atoms share the space.", "Our own script averages the atoms' charges, and gives any maximum of the density on a bond between two like atoms of a non-metal or metalloid to those atoms.", "The values leave out spin–orbit coupling.", "The remaining notes are on the crystal's structure and ground state.", "A partly filled 5f shell has several states in r²SCAN, and a calculation can end in one that is up to 0.1 eV per atom above the lowest, with another gap and another ranking of the magnetic orders.", "The ground state's moments on neptunium are the spins alone, without the orbital moments that spin–orbit coupling brings. The real moments on neptunium, and their order, may be quite different, or they may vanish.", "r²SCAN puts the filled 5f levels of neptunium too high and the empty ones too low, so the real gap may be much wider than r²SCAN's, as it was by 1.5 to 2 eV in our tests of three dioxides.", "With spin–orbit coupling a gap in r²SCAN+rVV10 is usually too narrow, so it needn't be nearer the real one than the gap without.", "r²SCAN+rVV10 can choose the wrong magnetic order, or give one to a crystal that really has none."], "caution": "The crystal's structure or ground state is in some doubt; see the notes after the results.", "values": {"mean_charges_e": {"Np": 3.2, "H": 0.76, "F": -0.61}, "charges_of_unlike_sites_e": {"F1": -0.53, "F2": -0.55, "F3": -0.52, "F4": -0.76, "F5": -0.75, "F6": -0.76, "F7": -0.52, "F8": -0.55, "F9": -0.54}, "mean_basin_volumes_Å3": {"Np": 13.9, "H": 0.9, "F": 16.4}}, "structure": {"cell": {"a": 12.745, "b": 7.633, "c": 8.943, "beta": 122.53}, "sites": [["Np", "4a", 0, 0.2478, 0], ["H", "4a", 0.2228, 0.2305, 0.6483], ["H", "4a", 0.248, 0.0348, 0.5072], ["H", "4a", 0.2529, 0.1989, 0.8967], ["F", "4a", 0.0058, 0.3384, 0.2132], ["F", "4a", 0.119, 0.057, 0.1458], ["F", "4a", 0.1394, 0.4046, 0.0515], ["F", "4a", 0.2314, 0.1603, 0.5055], ["F", "4a", 0.2165, 0.2895, 0.7398], ["F", "4a", 0.2758, 0.1458, 1.0106], ["F", "4a", 0.3615, 0.4126, 0.4452], ["F", "4a", 0.3819, 0.0596, 0.3569], ["F", "4a", 0.4962, 0.344, 0.2886]], "relaxed_in": "r²SCAN+rVV10", "starting_structure": "a calculated one from the Alexandria database"}, "ground_state": {"method": "r²SCAN+rVV10", "program": "our DFT code", "energy_above_hull_meV_per_atom": 28, "magnetic_order": "ferromagnetic", "kind_of_order_is_decided_in_this_method": false}, "notes_on_the_results": {"notes": ["The basins leave out 10% of the cell, where the density is under 0.001 electrons per bohr³.", "The remaining notes are on the crystal's structure and ground state.", "The magnetic order is undecided, since the lowest states are too close to rank with confidence."]}, "run_times": {"this_property": ["Our DFT code, r²SCAN+rVV10 single point with Bader charges (26 atoms, 5×5×5 k-mesh, spin-polarised): 2.1 min on 16 vCPUs (Intel Xeon)."]}}